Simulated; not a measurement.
{"formula": "K3DySi2O7", "space_group": "P6_3/mcm", "property": "band gap under pressure", "method": {"name": "r²SCAN, from cells of slightly less and more volume with the shape and atoms relaxed, at 0 K", "program": "our DFT code", "known_error": "In our tests of r²SCAN on nine mostly stiff crystals without moments, the gap's dE/d ln V was on average 1.0 eV from the measured one and its dE/dP 7 meV per GPa, though a soft crystal's error per GPa can be many times that; none of those tests used our PAW files with 4f in the core."}, "notes": ["With 4f held in the core, the band edges are those of the other electrons, and the real crystal may have a 4f level between them.", "The remaining notes are on the crystal's structure and ground state.", "Dy is calculated as trivalent, with its 4f electrons held in the core, so their moment and levels are left out. Its PAW file is pslibrary's, regenerated with an added f projector that was set by agreement with VASP.", "The gap in r²SCAN is usually too narrow, but the 4f levels that are left out, above all Pr's and Tb's, can really lie inside a wide gap, and make the real one narrower still."], "caution": "The crystal's structure or ground state is in some doubt; see the notes after the results.", "values": {"gap_slope_with_pressure_meV_per_GPa": 27.4, "gap_slope_with_log_volume_eV": -2.67, "least_direct_gap_slope_with_log_volume_eV": -2.67, "hydrostatic_bulk_modulus_GPa": 97.2}, "structure": {"cell": {"a": 9.857, "c": 14.352}, "sites": [["K", "2b", 0, 0, 0], ["K", "4c", "1/3", "2/3", 0.25], ["K", "12k", 0.3319, 0, 0.0904], ["Dy", "2a", 0, 0, 0.25], ["Dy", "4d", "1/3", "2/3", 0], ["Si", "12k", 0.3416, 0, 0.6429], ["O", "6g", 0.5923, 0, 0.25], ["O", "12k", 0.1773, 0, 0.6476], ["O", "24l", 0.1554, 0.4773, 0.5918]], "relaxed_in": "r²SCAN", "starting_structure": "a measured one from the Crystallography Open Database"}, "ground_state": {"method": "r²SCAN", "program": "our DFT code", "energy_above_hull_meV_per_atom": 0, "band_gap_eV": 4.28, "magnetic_order_without_4f_moments": "none"}, "notes_on_the_results": {"notes": ["With 2% less and more volume (steps of 0.02 in ln V), and the shape and atoms relaxed, the pressure changes by +2.03 and −1.86 GPa, which is a bulk modulus of 97.2 GPa. Each 1% of volume changes a by 0.34% and c by 0.33%.", "The r²SCAN gap changes by +53 meV when squeezed and by −53 meV when stretched, so dE/d ln V is −2.67 eV and dE/dP is 27.4 meV per GPa.", "The gap stays direct, so the least direct gap has nearly the same slope.", "The remaining notes are on the crystal's structure and ground state.", "Learned potentials relaxed some other structures of this formula and put them higher, and DFT didn't calculate them, so one may still be lower."]}, "run_times": {"this_property": ["Our DFT code, r²SCAN relaxation in a fixed cell, 5 runs (78 atoms, 48 k-points): from 22 s (2 steps) to 1.7 min (5 steps) on 16 vCPUs, summing to 4.2 min.", "Our DFT code, r²SCAN single point with band energies, 3 runs (78 atoms, 18 k-points, bands at 12 k-points): 15 to 26 s each on 16 vCPUs, summing to 57 s.", "Together these used 82 vCPU-minutes."]}}